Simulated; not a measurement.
{"formula": "Y6MnS8", "space_group": "Fm-3m", "property": "magnetic ground state among collinear orders", "method": {"name": "r²SCAN", "program": "dft", "known_error": "On metals of V to Ni other than oxides and halides in our tests, it told rightly whether a magnet has a net moment or is an antiferromagnet in 82 of 96, made strong magnets' net moments 14% too large on average, and gave moments to 13 of 22 that have no magnetic order. Its competing phases and elements may have used any of our builds. Put on one zero, their energies agreed within 0.13 meV per atom in nine of ten, but about one magnetic run in fifty ended in another state."}, "notes": ["The moments are spins alone, and a site's is that within a sphere whose radius is about 0.4 of its atom's shortest bond.", "A label such as S2 counts that element's sites, in the structure's order.", "Plain r²SCAN's moments in the antiferromagnetic metals that we tested were about right where the measured ones are large, but 1 to 2 μB too high where those are about 2 μB or less. Plain r²SCAN also gives moments, small or large, to many metals that have no magnetic order.", "Without a U, r²SCAN can turn an insulating sulfide or selenide with moments into a metal, as r²SCAN did GaV₄S₈ in our tests, though most such metals had no gap in HSE06 either."], "caution": "Some of these results are doubtful; see the notes after them.", "values": {"magnetic_order": "antiferromagnetic", "kind_of_order_is_decided_in_this_method": false, "net_moment_μB_per_formula_unit": 0.0, "site_moments_μB": {"Mn": [4.38, -4.38], "S2": [0.03, -0.03]}, "list_of_orders": [{"order": "the ground state's order (spins opposed in 2/3 of the Mn–Mn pairs at 7.77 Å)", "energy_meV_per_magnetic_atom": -5.1}, {"order": "spins opposed in half of the Mn–Mn pairs at 7.77 Å", "energy_meV_per_magnetic_atom": -2.9}, {"order": "parallel spins", "energy_meV_per_magnetic_atom": 0}]}, "structure": {"cell": {"a": 10.982}, "sites": [["Y", "24d", 0, 0.25, 0.25], ["Mn", "4a", 0, 0, 0], ["S", "8c", 0.25, 0.25, 0.25], ["S", "24e", 0.2414, 0, 0]], "relaxed_in": "r²SCAN", "starting_structure": "a calculated one from the Alexandria database"}, "ground_state": {"method": "r²SCAN", "program": "dft", "energy_above_hull_meV_per_atom": 44}, "notes_on_the_results": {"notes": ["By their coarse meshes of k-points, the list's energies can be several meV off.", "The magnetic order is undecided, since the lowest states are too close to rank with confidence. One of them has a net moment of 4.8 μB per formula unit, and the values are for another. Spins are opposed in 2/3 of the Mn–Mn pairs at 7.77 Å and in none at 10.98 Å. The spins form alternating (100) layers, 5.5 Å apart. With its spins parallel, the net moment is 4.78 μB per formula unit, which counts the spin outside the spheres too.", "This is the lowest state found from seven collinear starts. The list's distances and energies, per Mn, are from rougher runs with fewer k-points, on the structure relaxed from parallel spins. With the full k-points, and relaxed only where that promised a gain, this state lies 2.1 meV per Mn below parallel spins. Relaxing this order promised next to no gain, so its structure is the one to which the parallel start relaxed."]}}